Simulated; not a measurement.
{"formula": "C10H20CdN10O10", "space_group": "P-1", "property": "effective masses", "method": {"name": "r²SCAN+rVV10 without spin–orbit coupling or phonons, as the bare bands' conductivity masses, averaged over each edge's carriers at 300 K", "program": "The DFT code and BoltzTraP2 26.3.1"}, "notes": ["A carrier's mass is the harmonic mean over directions.", "The distance to the next band is the least at one k-point, among the states within 0.1 eV of the edge.", "A density-of-states mass gives the effective density of states at 300 K, and can lie under the conductivity mass where a band isn't parabolic.", "Values are capped at 50 mₑ. A heavier mass is only rough, and the interpolation's noise can make it far too light.", "Coordinates of k are in the reciprocal axes of the conventional cell.", "The remaining notes are on the crystal's structure and ground state.", "In a crystal of molecules, the gap in r²SCAN+rVV10 was typically 35 to 45% narrower than by G₀W₀ in our tests."], "structure": {"cell": {"a": 6.579, "b": 8.61, "c": 8.963, "alpha": 87.28, "beta": 66.52, "gamma": 88.93}, "sites": [["Cd", "1a", 0, 0, 0], ["C", "2i", 0.2324, 0.6383, 0.4889], ["C", "2i", 0.2448, 0.4798, 0.5208], ["C", "2i", 0.3172, 0.7032, 0.3265], ["C", "2i", 0.3406, 0.2097, 0.4357], ["C", "2i", 0.4101, 0.4318, 0.2415], ["O", "2i", 0.0351, 0.9994, 0.7367], ["O", "2i", 0.1028, 0.2582, 0.957], ["O", "2i", 0.3209, 0.8422, 0.2836], ["O", "2i", 0.3627, 0.949, 0.918], ["O", "2i", 0.4835, 0.3442, 0.1265], ["N", "2i", 0.0889, 0.5915, 0.7471], ["N", "2i", 0.1329, 0.7041, 0.6347], ["N", "2i", 0.1555, 0.4512, 0.6818], ["N", "2i", 0.3357, 0.3765, 0.3999], ["N", "2i", 0.4011, 0.5899, 0.2132], ["H", "2i", 0.0375, 0.3273, 0.0485], ["H", "2i", 0.0636, 0.894, 0.692], ["H", "2i", 0.0932, 0.9557, 0.2778], ["H", "2i", 0.1139, 0.3169, 0.8573], ["H", "2i", 0.2273, 0.1496, 0.3964], ["H", "2i", 0.2872, 0.1903, 0.5663], ["H", "2i", 0.4323, 0.8471, 0.8913], ["H", "2i", 0.4729, 0.0291, 0.8625], ["H", "2i", 0.459, 0.6239, 0.092], ["H", "2i", 0.5077, 0.165, 0.3732]], "relaxed_in": "r²SCAN+rVV10", "starting_structure": "a measured one from the Crystallography Open Database"}, "values": {"electron_mass_mₑ": 18, "electron_masses_by_direction_mₑ": {"along a": 8.3, "at 18° from the normal to the ac plane": 30, "at 20° from the normal to the ab plane": "over 50"}, "electron_density_of_states_mass_mₑ": 11, "effective_density_of_conduction_states_at_300_K_per_cm3": 9.1e+20, "conduction_bottom_at": "Γ", "distance_to_the_next_conduction_band_eV": 0.17, "hole_mass_mₑ": 48, "hole_masses_by_direction_mₑ": {"at 2° from a": 19, "at 15° from [11−1]": "over 50", "at 11° from [1−1−1]": "over 50"}, "hole_density_of_states_mass_mₑ": 18, "effective_density_of_valence_states_at_300_K_per_cm3": 1.9e+21, "valence_top_at": "zone-boundary point k = (0.5, 0.5, 0.5)", "distance_to_the_next_valence_band_eV": 0.14}, "ground_state": {"method": "r²SCAN+rVV10", "program": "dft", "energy_above_hull_meV_per_atom": 149, "magnetic_order": "none"}, "notes_on_the_results": {"notes": ["Electrons, whose edge lies at Γ: 8.35 mₑ along a, 29.6 at 18° from the normal to the ac plane and 99 at 20° from the normal to the ab plane, with a harmonic mean of 18.3. Their density-of-states mass, with all bands and valleys, is 11.0 mₑ. At the edge's own wavevector, the next band lies 0.41 eV higher. Among the states within 0.1 eV of the edge, that vertical distance falls to about 0.17 eV.", "Holes, whose edge lies at the zone-boundary point k = (0.5, 0.5, 0.5): 18.9 mₑ at 2° from a, 190 at 15° from [11−1] and 220 at 11° from [1−1−1], with a harmonic mean of 47.7. Their density-of-states mass, with all bands and valleys, is 17.9 mₑ. At the edge's own wavevector, the next band lies 0.35 eV lower. Among the states within 0.1 eV of the edge, that vertical distance falls to about 0.14 eV.", "The remaining notes are on the crystal's structure and ground state.", "Its volume ends 5% smaller than in the measured structure from which it began. The calculation leaves out thermal and zero-point expansion."], "on_the_method": {"known_error": "We have no test on crystals of molecules or on bands as narrow as its electrons' and holes', whose masses depend strongly on the functional, and whose real carriers often hop as small polarons."}}, "run_times": {"this_property": ["r²SCAN+rVV10 single point with band energies, 5 runs (51 atoms, 24 k-points): from 10 s (bands at 1 k-point) to 54 s (bands at 320 k-points) on 16 vCPUs (AMD EPYC), summing to 2.5 min.", "BoltzTraP2, band interpolation and Boltzmann transport (51 atoms, 4 bands, 71 irreducible k-points): 2 s on 4 vCPUs (AMD EPYC).", "Together these used 40 vCPU-minutes."]}}